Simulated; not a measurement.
{"formula": "FeZrF6", "space_group": "Immm", "property": "band gap and magnetic moments under pressure", "method": {"name": "r²SCAN+U (U = 2.5 eV on Fe), from cells of slightly less and more volume with the shape and atoms relaxed, at 0 K", "program": "dft", "known_error": "In our tests of r²SCAN on nine mostly stiff crystals without moments, the gap's dE/d ln V was on average 1.0 eV from the measured one and its dE/dP 7 meV per GPa, though a soft crystal's error per GPa can be many times that, and those tests say nothing of a magnet's slopes."}, "notes": ["The remaining notes are on the crystal's structure and ground state.", "In our tests on five chlorides and bromides, the gap in r²SCAN with a U was up to 1.5 eV too narrow. We have tested no fluoride, whose gap may be several eV too narrow.", "r²SCAN+U can choose the wrong magnetic order, or give one to a crystal that really has none.", "With a U, an order of the d orbitals can distort a crystal far more than it really does."], "caution": "Some of these results are doubtful; see the notes after them.", "values": {"gap_slope_with_pressure_meV_per_GPa": -34.5, "gap_slope_with_log_volume_eV": 2.85, "least_direct_gap_slope_with_log_volume_eV": 2.77, "log_moment_slope_with_log_volume": 0.0, "hydrostatic_bulk_modulus_GPa": 82.7}, "structure": {"cell": {"a": 5.681, "b": 5.828, "c": 8.191}, "sites": [["Fe", "2a", 0, 0, 0], ["Zr", "2c", 0.5, 0.5, 0], ["F", "4i", 0, 0, 0.255], ["F", "8n", 0.2492, 0.2553, 0]], "relaxed_in": "r²SCAN+U (U = 2.5 eV on Fe)", "starting_structure": "a calculated one from the Materials Project"}, "ground_state": {"method": "r²SCAN+U", "program": "dft", "energy_above_hull_meV_per_atom": 22, "band_gap_eV": 3.08, "magnetic_order": "antiferromagnetic"}, "notes_on_the_results": {"notes": ["With 2% less and more volume (steps of 0.02 in ln V), and the shape and atoms relaxed, in the same magnetic order, the pressure changes by +1.74 and −1.57 GPa, which is a bulk modulus of 82.7 GPa. Each 1% of volume changes a by 0.37%, b by 0.26% and c by 0.37%.", "The r²SCAN+U gap changes by −58 meV when squeezed and by +56 meV when stretched, so dE/d ln V is 2.85 eV and dE/dP is −34.5 meV per GPa.", "The least direct gap changes by −56 meV when squeezed and by +55 meV when stretched, so its dE/d ln V is 2.77 eV and its dE/dP is −33.5 meV per GPa.", "The integral of the spin density's size, which is 0.50 μB per atom, changes by −0.01% when squeezed and by 0.00% when stretched, so d ln m/d ln V is 0.00.", "Its elastic constants didn't settle whether the structure is mechanically stable, and these results are for it with its symmetry kept.", "The remaining notes are on the crystal's structure and ground state.", "The crystal's relaxation began in space group Fm-3m with 8 atoms in the primitive cell, and didn't keep that symmetry."]}, "run_times": {"this_property": ["r²SCAN+U relaxation in a fixed cell, 7 runs (16 atoms, 160 k-points, spin-polarised): from 21 s (1 step) to 56 s (5 steps) on 16 vCPUs (AMD EPYC), summing to 4.3 min.", "r²SCAN+U single point with band energies, 3 runs (16 atoms, 160 k-points, spin-polarised): from 18 s to 23 s (both of those: bands at 40 k-points) on 16 vCPUs (AMD EPYC), summing to 60 s.", "Together these used 85 vCPU-minutes."]}}